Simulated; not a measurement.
{"formula": "LaAlO3", "space_group": "R-3c", "property": "the elastic constants, and the bulk, shear and Young's moduli", "method": {"name": "small strains, starting from the crystal as relaxed in LDA", "program": "our DFT code", "run_in": "LDA", "as_run": ["Our DFT code strained the relaxed crystal, in LDA."], "in_general": "The cell is strained slightly along each independent direction, its atoms are relaxed, and the elastic constants are read from the stresses, in the ground state's own method and magnetic order. The moduli are Hill's means for a dense polycrystal at 0 K. They say how a perfect crystal gives at first, and nothing of when it yields or breaks. Our DFT code, VASP or ABINIT gives the forces and stresses, and our own scripts fit the constants to them. Outside our DFT code they also relax the atoms, and they correct VASP's stress for its cutoff."}, "notes": ["Our DFT code strained the relaxed crystal, in LDA."], "caution": "Some of these results are doubtful; see the notes after them.", "values": {"bulk_modulus_in_GPa": null, "shear_modulus_in_GPa": null, "Young's_modulus_in_GPa": null}, "structure": {"cell": {"a": 5.302, "c": 12.935}, "sites": [["La", "6a", 0, 0, 0.25], ["Al", "6b", 0, 0, 0], ["O", "18e", 0.4691, 0, 0.25]], "relaxed_in": "LDA", "starting_structure": "a measured one from the Crystallography Open Database"}, "notes_on_the_results": {"notes": ["Stiffness: no reliable result. Two cells with opposite strains lie on average 0.06 meV per atom lower than they would if their stress were linear in the strain, so the stresses give no reliable elastic constants. That happens where the atoms are about to shift off their places, and any strain of that kind tips them.", "A linear fit to the stresses all the same gives, in GPa, C₁₁ = 345, C₁₂ = 158, C₁₃ = 115, C₃₃ = 420, C₄₄ = 122, C₁₄ = 58.0 (atoms relaxed under strains of about 1%, x along a and y in the plane of a and b). Hill's mean of those gives a bulk modulus of 210 GPa and a shear modulus of 99.2 GPa. These numbers may be far off, and don't count as results."]}, "run_times": {"this_calculation": ["Our DFT code, LDA relaxation in a fixed cell for the elastic constants, 5 runs (10 atoms, 6×6×6 k-mesh): from 3 s (1 step) to 13 s (7 steps) on 4 vCPUs (AMD EPYC), summing to 53 s."]}}